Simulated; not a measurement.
{"formula": "CaLa5Ir4", "space_group": "C2/m", "property": "Mössbauer parameters", "of": {"nucleus": "193Ir"}, "method": {"name": "r²SCAN", "program": "dft", "known_error": "These runs use's own PAW data, which differ from the ground state's."}, "notes": ["Spin–orbit coupling is left out, which can move the gradients at and beside Ir. In our tests it moved some heavy elements' by next to nothing, and Bi's in Bi₂Se₃ by over half.", "Where the asymmetry is near 1, the signs and Vzz's axis say little."], "values": {"sites": {"Ir1": {"isomer_shift_mm_per_s": 2.78, "quadrupole_splitting_mm_per_s": -3.77, "Vzz_1e21_V_per_m2": -21.4, "asymmetry": 0.96, "Vzz_axis": "at 83° to its shortest bond (to La)"}, "Ir2": {"isomer_shift_mm_per_s": 2.64, "quadrupole_splitting_mm_per_s": 2.18, "Vzz_1e21_V_per_m2": 12.7, "asymmetry": 0.85, "Vzz_axis": "at 30° to its shortest bond (to La)"}}, "mean_isomer_shift_mm_per_s": 2.71}, "structure": {"cell": {"a": 14.818, "b": 5.084, "c": 7.133, "beta": 95.66}, "sites": [["Ca", "2a", 0, 0, 0], ["La", "2c", 0, 0, 0.5], ["La", "4i", 0.3321, 0, 0.467], ["La", "4i", 0.3408, 0, 0.9711], ["Ir", "4i", 0.1709, 0, 0.7537], ["Ir", "4i", 0.4871, 0, 0.7314]], "relaxed_in": "r²SCAN", "starting_structure": "a calculated one from the Alexandria database"}, "ground_state": {"method": "r²SCAN", "program": "dft", "energy_above_hull_meV_per_atom": 36, "magnetic_order": "none"}, "notes_on_the_results": {"notes": ["The parameters are for atoms at rest. Velocities are for the γ ray of 73 keV. The splitting has the sign of eQVzz, for the ground level's tabulated quadrupole moment Q of +751 mb (Stone, IAEA, INDC(NDS)-0833, 2021). A site's number counts its element's sites in the structure's order.", "By Löwdin's projections in the DFT code, Ir1's d orbitals hold 8.14 electrons, and dxy + dx²−y² − (dxz + dyz)/2 − dz² is −0.06, with z along the axis of Vzz; Ir2's d orbitals hold 8.14 electrons, and dxy + dx²−y² − (dxz + dyz)/2 − dz² is +0.05, with z along the axis of Vzz. These counts move charge from anions to cations, so they compare only between sites with like neighbours, and to about 0.03 electron. A positive imbalance makes Vzz more positive, but uneven p orbitals, which aren't counted, often outweigh it.", "The isomer shift is against Ir metal, from the density at the nucleus by a straight line that is fitted to the measured shifts of 7 sites. So few sites make the known error itself unsure, and five of them are complex ions, which we calculated in salts of our own choice."]}, "run_times": {"this_property": ["r²SCAN single point with electric field gradients (10 atoms, 1,728 k-points): 2.2 min on 16 vCPUs (Intel Xeon).", "r²SCAN single point with electric field gradients on a coarser k-mesh as a check (10 atoms, 756 k-points): 2.7 min on 4 vCPUs (Intel Xeon).", "r²SCAN single point (10 atoms, 360 k-points): 25 s on 16 vCPUs (Intel Xeon).", "Together these used 53 vCPU-minutes."]}}